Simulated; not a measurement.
{"formula": "Ti2NbNi2", "space_group": "P4/mbm", "property": "optical response and colour of a metal", "method": {"name": "r²SCAN", "program": "dft", "known_error": "In our tests on 21 metals, its reflectance near 633 nm missed the measured one by 4 percentage points in the median, but by 19 to 28 in copper, TiN and AuAl₂, and in an earlier test by 38 in VN."}, "notes": ["The spectrum is that of independent particles, without local fields or spin–orbit coupling. The free electrons' damping isn't calculated, but taken as 0.1 eV. The transitions between bands are smeared by 0.1 eV, and their lifetimes, which would smooth peaks and dips, are left out.", "A reflectance is a flat surface's at normal incidence, and the colour is that of its mirror reflection in daylight. They and ε are means over polarisations. The film is free-standing and has that mean ε, and the sunlight is AM1.5G. The sphere is far smaller than the wavelength, and a value for a range is a mean over photon energy. The dip is the lowest clear local minimum from 390 to 750 nm, and its place is only rough.", "These are the figures of the magnetic order that is given, and can change much with that order. The plasma energy and colour can be far off if the moments are false.", "The lowest plasmon is taken as the first energy at which ε₁ rises through zero with an ε₂ under 2, or under 5 if that zero is sharp. The strongest peak of energy loss can lie far higher. Over 8 eV ε₁ often grazes zero, so the plasmon can be many eV wide, and another zero could have counted. Its energy hasn't been tested against measurement.", "The remaining notes are on the crystal's structure and ground state.", "r²SCAN can give a metal moments that are too large, or that the real one lacks, and can choose the wrong order."], "structure": {"cell": {"a": 7.094, "c": 2.87}, "sites": [["Ti", "4g", 0.167, 0.667, 0], ["Nb", "2b", 0, 0, 0.5], ["Ni", "4h", 0.3742, 0.8742, 0.5]], "relaxed_in": "r²SCAN", "starting_structure": "a calculated one from the Alexandria database"}, "values": {"unscreened_plasma_energy_of_free_electrons_eV": 3.17, "least_unscreened_plasma_energy_over_polarisations_eV": 2.27, "polarisation_of_plasmon_and_onset": "along c", "lowest_plasmon_eV": 16.24, "interband_onset_eV": null, "reflectance_percent": {"450 nm": 56, "550 nm": 56, "633 nm": 59, "650 nm": 58}, "permittivity_at_633_nm": {"ε1": 0.6, "ε2": 24}, "dip_in_reflectance": {"wavelength_nm": 410, "reflectance_percent": 53}, "interband_ε2": {"0.5 eV": 99, "0.75 eV": 68, "1 eV": 58, "1.25 eV": 40, "1.5 eV": 28, "2 eV": 24, "3 eV": 19, "5 eV": 10}, "colour_CIELAB": {"L*": 80, "a*": 2, "b*": 1, "C*": 2}, "sunlight_absorbed_by_an_opaque_piece_percent": 37, "daylight_through_a_10_nm_film_percent": 19, "width_of_hyperbolic_range_eV": 0.0, "absorption_of_a_small_sphere_in_water_um2_per_um3": {"400 to 700 nm": 12, "700 to 1350 nm": 3.8}, "mean_interband_ε2_from_800_to_2500_nm": 55}, "ground_state": {"method": "r²SCAN", "program": "dft", "energy_above_hull_meV_per_atom": 95, "magnetic_order": "ferromagnetic"}, "notes_on_the_results": {"notes": ["The free electrons' plasma energy is 3.17 eV (2.3 across c and 4.5 along c). The plasmon is given for light polarised along c, where the crystal conducts best. That polarisation's ε₁ first rises through zero at 2.31 eV, but with an ε₂ of 15 that is too damped to count as a plasmon. The lowest zero that is sharp, or has little loss, is the plasmon at 16.24 eV.", "For light polarised along c, the ε₂ of the transitions between bands is already over 1 at 0.3 eV, the lowest energy that is looked at, so no onset is given. A clear window, in which it stays under 1 just above the plasmon, is looked for only where the plasmon lies under 5 eV.", "At 633 nm, by axis, ε is 5.1 + 28i across c and −8.4 + 17i along c. Depending on the polarisation, it reflects 57% across c and 62% along c, a contrast of 6 points by the unrounded values.", "The absorption of a small sphere of it in water has no strong, clear peak between 0.5 and 5 eV, but rises to 49 μm² per μm³ by 5 eV. The sphere's plasmon needs ε₁ near −3.5 and a small ε₂.", "From 1.53 eV to 2.87 eV, ε₁ is negative for one polarisation and positive for another, and that is the widest of several such stretches. But to count as hyperbolic it has to be larger in size than ε₂ in both, and no such range is 0.05 eV wide. Within that stretch it comes nearest at 1.88 eV, where ε is 5.7 + 27i across c and −9.5 + 18i along c."]}, "run_times": {"this_property": ["r²SCAN single point with independent-particle optics (10 atoms, 648 k-points, 324-point k-mesh for the optics, 173 bands, k·p interpolation between the k-points, spin-polarised): 68 s on 16 vCPUs (AMD EPYC)."]}}